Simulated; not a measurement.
{"property": "XPS core-level shifts at a defect", "host": "zinc-blende GaAs", "formula": "GaAs", "space_group": "F-43m", "defect": "Si on a site of As next to an interstitial Li", "symbol": "Si_As–Li_i(0)", "charge": 0, "series": ["Core-level shifts of Si in zinc-blende GaAs", "Core-level shifts of Li in zinc-blende GaAs", "Core-level shifts of the host's atoms around a guest on a site of As next to an interstitial Li in zinc-blende GaAs"], "method": "Every value is calculated by DFT, and not measured, in the plane-wave PAW program VASP 6.6.1. The cell has 216 sites, on a lattice from r²SCAN in our DFT code, with one mean-value k-point, a cutoff of 410 eV, a finer grid for the density than usual and the PAW files As_GW, Ga_GW, Li_GW and Si_GW. The Ga that gets a hole has Ga_d_GW instead, whose d shell is in the valence, both with the hole and without, but not in the relaxation or the table of atoms. The start is the lowest state of this charge in an earlier search of many sites, shapes and spins, in r²SCAN and HSE06. Its relaxation is in the meta-GGA r²SCAN, as a closed shell. That state's bonds, charges and core levels are used to choose at most three atoms, within 5.5 Å of the defect. On that structure, r²SCAN, the screened hybrid HSE06 and the GGA PBEsol give each one's binding energy as the difference of two total energies (ΔSCF), without and with a whole core hole. Its electron leaves the cell, the valence electrons relax, and the atoms and the other core electrons are held. The hole has no spin, and there is no spin–orbit coupling. Such an energy holds a constant of the PAW file, so only its shift is given, from a reference in the same supercell. Our own code aligns each cell with the perfect one by its far atoms' core levels, and takes out the potential of a charged defect's images, as Kumagai and Oba's point charges (Phys. Rev. B 89, 195205) in the crystal's calculated static permittivity. Bader charges are from critic2, with the smooth valence density summed in the whole density's basins, so they can differ from all-electron ones. The warm-ups start from neutral atoms' density, which in a charged cell draws a harmless warning from VASP's mixer (BRMIX).", "definitions": "A positive shift is to a higher binding energy. It's that between two peaks of one sample, with one Fermi level, in the limit of few defects. A defect that moves the Fermi level also moves all the peaks together, which isn't counted. A charged defect's own potential is counted, with no screening by free carriers or by a nearby defect of the other sign. The initial-state part is from the Kohn–Sham core level in the ground state, and the screening part is the rest, which is negative where the electrons screen the hole better than at the reference. The final state is the one that an SCF with a closed shell reached, and there are no satellites, widths or intensities. Few atoms lie beside a dilute defect, so a shift doesn't show that its peak could be seen. A small v is a vacancy.", "lab_check": "This method missed its lab check, whose mark was a mean miss of 25%. On 36 shifts of a host's atom with one or two known bonds changed, r²SCAN's mean miss was 0.63 eV, or 56% of the measured shifts' mean size (59% in HSE06 and 52% in PBEsol). Of the 34 that were measured at 0.3 eV or more, it gave 33 the right sign and 1 almost no shift, but it gave the smaller shift of Si–H in silicon the wrong sign. All are lines of O, C, Si, Ge or As, so no metal's line was checked, and none was measured at a lone defect in a bulk crystal. They are of the same bond at a surface, at an interface or in a film, where its strain, screening and charge differ. Our shift was too large in 13 of the 14 where our defect was charged (mostly O–H), and too small in 15 of the 22 where it was neutral. On 6 shifts between two forms of a guest, mostly in heavily doped or implanted samples, r²SCAN's mean miss was 2.55 eV (89%), with every sign right. Most of that miss is from two shifts in SiO₂ between forms of opposite charge, which it made about 2.5 times too large.", "known_error": "In our tests in r²SCAN, a cell about twice as large moved 35 shifts at 16 charged defects by a mean 0.02 eV (1.5% of their mean size) and at most 0.08, and 12 shifts at 6 neutral ones by a mean 0.04 eV (6%) and at most 0.15, at a deep defect in silicon. A cutoff of 600 eV with harder PAW files for the light elements moved 20 shifts by a mean 0.01 eV (0.7%). Like atoms' core levels in the perfect cells differ by up to 0.04 eV, and mostly by under 0.01, so a shift of under 0.1 eV means little. Searching 61 defects again, with three times the random moves, found a lower state at 7 of their 183 stable charges (4%).", "notes": ["With one k-point, atoms that should be alike beside a deep defect in silicon can differ in their places and shifts, and the most shifted of them is the one given. This host's narrow gap probably gives it the same error.", "In our tests on a few gas molecules, the frozen core of this PAW file for Si made Si 2p shifts about 10% larger than all-electron ΔSCF's in PySCF with bonds to F or Cl, and about 20% with bonds to O."], "lines": [{"line": "Si 2p", "atom": "Si1", "which": "the defect's own Si", "neighbours_in_r²SCAN": "4 Ga at 2.38 to 2.42 Å and 1 Li at 2.46 Å", "Bader_charge_in_r²SCAN_e": -0.31, "against": "the line of Si_Ga(+1) in the same crystal", "note": "With the hole in the reference the far atoms feel only part of the charge that they do of a hole in the perfect crystal (73% in PBEsol). So some charge may have fallen towards that hole, or another final state may lie close by, and this shift is less sure.", "shift_eV": {"r²SCAN": -2.59, "HSE06": -2.62, "PBEsol": -2.3}, "agreement_between_methods": "The three methods agree on the sign. They span 0.32 eV, or 13% of their mean size.", "parts_in_r²SCAN_eV": {"initial_state": -2.53, "screening": -0.06}, "alignment_and_images_included_in_r²SCAN_eV": -0.17, "reference_sites_in_r²SCAN": [{"neighbours": "4 As at 2.39 Å"}]}, {"line": "Li 1s", "atom": "Li2", "which": "the defect's own Li", "neighbours_in_r²SCAN": "1 Si at 2.46 Å, 3 As at 2.52 Å and 6 Ga at 2.80 to 2.91 Å", "Bader_charge_in_r²SCAN_e": 0.84, "against": "the line of Li_Ga(-2) in the same crystal", "note": "With the hole in the reference the far atoms feel only part of the charge that they do of a hole in the perfect crystal (70% in PBEsol). So some charge may have fallen towards that hole, or another final state may lie close by, and this shift is less sure.", "shift_eV": {"r²SCAN": 2.62, "HSE06": 2.7, "PBEsol": 2.36}, "agreement_between_methods": "The three methods agree on the sign. They span 0.34 eV, or 13% of their mean size.", "parts_in_r²SCAN_eV": {"initial_state": 2.55, "screening": 0.07}, "alignment_and_images_included_in_r²SCAN_eV": 0.38, "reference_sites_in_r²SCAN": [{"neighbours": "4 As at 2.42 Å", "Bader_charge_e": 0.81}]}, {"line": "Ga 2p", "atom": "Ga4", "which": "the Ga whose bonds the defect changes most, or one of several such, which is on or near a site of its own, 2.4 Å from the nearest part of the defect", "neighbours_in_r²SCAN": "1 Si at 2.42 Å, 3 As at 2.46 to 2.52 Å and 1 Li at 2.80 Å", "Bader_charge_in_r²SCAN_e": 0.46, "against": "the line of Ga in the perfect crystal", "shift_eV": {"r²SCAN": -0.25, "HSE06": -0.26, "PBEsol": -0.23}, "agreement_between_methods": "The three methods agree on the sign. They span 0.03 eV, or 12% of their mean size.", "parts_in_r²SCAN_eV": {"initial_state": -0.2, "screening": -0.05}, "alignment_and_images_included_in_r²SCAN_eV": 0.01, "reference_sites_in_r²SCAN": [{"neighbours": "4 As at 2.45 Å", "Bader_charge_e": 0.67}]}], "structure_in_r²SCAN": {"shape": "One Si lies on a 4-fold site of As, with 4 Ga at 2.38 to 2.42 Å and 1 Li at 2.46 Å. One Li lies between the sites, with 1 Si at 2.46 Å, 3 As at 2.52 Å and 6 Ga at 2.80 to 2.91 Å. Those two atoms are 2.46 Å apart.", "largest_force_eV_per_Å": 0.02, "triplet_above_the_closed_shell_at_this_structure_and_k_point_eV": 1.52, "references": {"Li_Ga(-2)": "One Li lies on a 4-fold site of Ga, with 4 As at 2.42 Å.", "Si_Ga(+1)": "One Si lies on a 4-fold site of Ga, with 4 As at 2.39 Å."}, "primitive_cell_Å": ["2.8340 -2.8341 0.0000", "-2.8340 0.0000 -2.8340", "2.8340 2.8341 0.0000"], "supercell_matrix": [[3, 6, 3], [3, 0, 3], [3, 0, -3]], "nearest_image_Å": 17}, "run_times": ["r²SCAN relaxation in VASP, with core levels and a triplet's single point, 3 runs (216 to 217 atoms): 1,169 to 1,471 s each on 16 vCPUs (AMD EPYC).", "r²SCAN relaxation of the perfect cell in VASP, with core levels (216 atoms): 655 s on 16 vCPUs (AMD EPYC).", "r²SCAN single point in VASP, and its Bader charges in critic2, 4 runs (216 to 217 atoms): 937 to 1,143 s each on 16 vCPUs (AMD EPYC, Intel Xeon).", "r²SCAN single points without a core hole and with each, in VASP, from a semilocal warm-up, 6 runs (216 to 217 atoms): 717 to 1,944 s each on 16 vCPUs (AMD EPYC, Intel Xeon).", "HSE06 single point without a core hole, in VASP, from a semilocal warm-up, 6 runs (216 to 217 atoms): 1,531 to 2,787 s each on 16 vCPUs (AMD EPYC, Intel Xeon).", "HSE06 single point with a core hole, in VASP, from a semilocal warm-up, 7 runs (216 to 217 atoms): 1,500 to 3,387 s each on 16 vCPUs (AMD EPYC, Intel Xeon).", "PBEsol single points without a core hole and with each, in VASP, from a semilocal warm-up, 6 runs (216 to 217 atoms): 416 to 678 s each on 16 vCPUs (AMD EPYC, Intel Xeon).", "PBEsol single point without a core hole, in VASP, from a semilocal warm-up (216 atoms): 140 s on 16 vCPUs (Intel Xeon)."]}